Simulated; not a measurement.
{"formula": "RbLiMoO4", "space_group": "Cc", "property": "Seebeck coefficient against doping and temperature", "of": {"carriers": "electrons"}, "method": {"name": "Boltzmann equation at a constant relaxation time, on r²SCAN's bands with spin–orbit coupling", "program": "The DFT code and BoltzTraP2 26.3.1", "known_error": "In our only tests with gaps over 1 eV in r²SCAN, on three oxides and TiCoSb, whose gaps reach 2.2 eV, it fell short of all 14 measured coefficients, typically by a third. Our checks add no k-points between the lines that a note describes, so a value can occasionally be off by several times what they show, above all where many bands cross near an edge, as in a supercell."}, "notes": ["Each mass is that of one parabolic band with as many electrons and the same conductivity or Seebeck coefficient.", "The values without an axis are for grains of all orientations side by side. In so low a symmetry the axes are the conductivity's principal ones, which are found anew at each doping and temperature.", "While one sign of carrier conducts, the coefficient depends on how the relaxation time changes with energy, and not on its length. The second set of values has scattering in proportion to the density of states, which in doped crystals missed measurements by more, nearly always falling short, and sometimes had the wrong sign.", "Doping only moves the Fermi level in the static crystal's bands, which is crude at 10²¹ per cm³. Phonon drag and polarons are left out, and whether the crystal can be so doped or so heated isn't calculated.", "The remaining notes are on the crystal's structure and ground state.", "In a wide-gap oxide of Ti, V, Nb, Ta, Mo or W, the gap in r²SCAN is typically 0 to 15% below the measured edge of absorption, by our tests."], "caution": "Some of these results are doubtful; see the notes after them.", "structure": {"cell": {"a": 9.717, "b": 5.668, "c": 10.034, "beta": 111.07}, "sites": [["Rb", "4a", 0, 0.2187, 0], ["Li", "4a", 0.1194, 0.2407, 0.3708], ["Mo", "4a", 0.2444, 0.2499, 0.7468], ["O", "4a", 0.1152, 0.0594, 0.7783], ["O", "4a", 0.2022, 0.4546, 0.2739], ["O", "4a", 0.236, 0.2118, 0.5693], ["O", "4a", 0.4243, 0.1851, 0.8661]], "relaxed_in": "r²SCAN", "starting_structure": "a calculated one from the Materials Project"}, "values": {"net_doping_per_cm3": [1e+18, 1e+19, 1e+20, 1e+21], "seebeck_coefficient_microvolt_per_K": {"300 K": [-784, -586, -387, -187], "600 K": [-829, -630, -432, -232], "900 K": [-854, -656, -457, -258]}, "seebeck_coefficient_with_scattering_by_density_of_states_microvolt_per_K": {"300 K": [-760, -562, -364, -173], "600 K": [-818, -620, -421, -222], "900 K": [-852, -654, -455, -256]}, "seebeck_coefficient_by_axis_microvolt_per_K": {"best conducting": {"300 K": [-788, -590, -392, -192], "600 K": [-828, -630, -431, -231], "900 K": [-853, -654, -456, -256]}, "second": {"300 K": [-769, -570, -372, -172], "600 K": [-828, -630, -431, -231], "900 K": [-862, -664, -466, -267]}, "third": {"300 K": [-788, -590, -391, -188], "600 K": [-830, -632, -434, -236], "900 K": [-850, -652, -453, -253]}}, "conductivity_over_relaxation_time_1e18_per_ohm_m_s": {"300 K": [0.0028, 0.028, 0.28, 2.5], "600 K": [0.0016, 0.016, 0.16, 1.5], "900 K": [0.0011, 0.011, 0.11, 1.0]}, "conductivity_over_relaxation_time_by_axis_1e18_per_ohm_m_s": {"best conducting": {"300 K": [0.0047, 0.047, 0.47, 4.3], "600 K": [0.0027, 0.027, 0.27, 2.5], "900 K": [0.0018, 0.018, 0.18, 1.7]}, "second": {"300 K": [0.0019, 0.019, 0.18, 1.6], "600 K": [0.001, 0.01, 0.1, 0.94], "900 K": [0.0007, 0.0069, 0.069, 0.66]}, "third": {"300 K": [0.0018, 0.018, 0.17, 1.6], "600 K": [0.001, 0.01, 0.1, 0.92], "900 K": [0.00068, 0.0068, 0.067, 0.63]}}, "fermi_level_above_the_conduction_band_bottom_eV": {"300 K": [-0.19, -0.13, -0.07, 0.0], "600 K": [-0.42, -0.31, -0.19, -0.06], "900 K": [-0.68, -0.5, -0.32, -0.14]}, "conductivity_mass_in_electron_masses": {"300 K": [10, 10, 10, 11], "600 K": [18, 18, 18, 19], "900 K": [26, 26, 27, 28]}, "seebeck_mass_in_electron_masses": {"300 K": [9.5, 9.5, 9.4, 8.5], "600 K": [6.7, 6.7, 6.7, 6.3], "900 K": [5.4, 5.4, 5.4, 5.2]}, "highest_power_factor_over_relaxation_time_1e10_W_per_m_K2_s": {"300 K": 8.8, "600 K": 7.9, "900 K": 6.7}, "doping_at_that_power_factor_per_cm3": {"300 K": 9e+20, "600 K": 1e+21, "900 K": 1e+21}, "seebeck_coefficient_at_that_power_factor_microvolt_per_K": {"300 K": -194, "600 K": -232, "900 K": -258}, "gap_of_these_bands_eV": 5.03}, "ground_state": {"method": "r²SCAN", "program": "dft", "energy_above_hull_meV_per_atom": 0, "magnetic_order": "none"}, "notes_on_the_results": {"notes": ["The electrons are so heavy that they may hop rather than move in bands, which the calculation assumes.", "The bands have a gap of 5.03 eV, against a gap of 5.04 eV without spin–orbit coupling.", "Within 0.3 eV of their bottom, the conduction bands have minima at the zone-boundary point k = (0.5, 0.5, −0.5) (one valley, in one spin–orbit branch), at the zone-boundary point k = (0.5, 0.5, −0.5) (one valley, in one spin–orbit branch, 0.02 eV higher), at Γ (one valley, 0.02 eV higher), at the zone-boundary point k = (0.5, 0.5, −0.5) (one valley, 0.10 eV higher) and further off at other points. Here k is in the reciprocal axes of the conventional cell. Valleys with a barrier of under 15 meV between them count as one. Where the coupling parts the spins, a valley that is named for a point may lie beside it. Where two bands cross, the interpolation can make the crossing look like a valley.", "The sums count the calculated bands' states within 1.2 eV of the band edges, with BoltzTraP2's limit on the Fermi function's argument (fd._FD_XMAX) set to 60. For the second set, our script finds the mean squared velocity at each energy in bins of 0.005 meV, on up to eight randomly shifted k-meshes.", "BoltzTraP2 interpolated the bands from 790 k-points that symmetry leaves distinct, and misses further points near the edges by about 1 meV. The crystal's lattice planes lie up to 9.4 Å apart, so each k-point near a band edge was put on a line of 16 across the zone, at right angles to those planes. As a check, the sums were repeated with lines of half as many, and with a Fourier series that is smoother from one line to the next, each time with other random shifts. That changes the given tables of Seebeck coefficients and conductivities by 2% or less, with a coefficient's size taken as at least 86 μV/K and at most 500.", "The highest power factor is sought among the dopings of 10¹⁷ to 10²¹ per cm³ that give the coefficient the carriers' own sign, and leave the Fermi level within 0.5 eV of the gap. At 600 and 900 K it is still rising at one of those limits."]}, "run_times": {"this_property": ["r²SCAN+SOC single point with band energies, 2 runs (14 atoms, 32 k-points): 19 s (bands at 41 k-points) and 29 s (bands at 48 k-points) on 16 vCPUs (Intel Xeon).", "r²SCAN+SOC single point with band energies, 3 runs (14 atoms, 32 k-points): from 79 s to 3.0 min (both of those: bands at 248 k-points) on 16 vCPUs (Intel Xeon), summing to 6.4 min.", "BoltzTraP2, band interpolation and Boltzmann transport, 3 runs (14 atoms, 34 bands): from 34 s (398 irreducible k-points) to 48 s (790 irreducible k-points) on 4 vCPUs (AMD EPYC), summing to 2.1 min.", "BoltzTraP2, band interpolation and search for valleys (14 atoms, 34 bands, 53 irreducible k-points): 3 s on 4 vCPUs (AMD EPYC).", "Together these used 2.1 vCPU-hours."]}}